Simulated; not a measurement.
{"formula": "BiCuPtS3", "space_group": "P2_12_12_1", "property": "surface energy and band edges", "of": {"face": "(1 0 0)", "termination": "S (out of 3 S), with Bi at 0.71 Å, half a plane of Pt at 1.14 Å, Cu at 1.27 Å, 2 S (out of 3 S) at 2.34 Å and 3 S at 2.46 Å beneath it as cut"}, "method": {"name": "r²SCAN on a slab", "program": "dft"}, "notes": ["The cut isn't flat, but goes round some atoms.", "The slab is bare and stoichiometric. A learned potential (PET-OMat) chose its cut and starting positions, from which r²SCAN relaxed it, with its middle held.", "The values leave out spin–orbit coupling.", "The remaining notes are on the crystal's structure and ground state.", "The ground state's band edges weren't searched for again with spin–orbit coupling, so its gap with that may be too wide. The ground state's two gaps alone don't show whether spin–orbit coupling has inverted the bands.", "r²SCAN puts Cu's and Ag's filled d levels too high, so such a compound's gap is typically 0.6 to 1.1 eV too narrow, and can close.", "With spin–orbit coupling a gap in r²SCAN is usually too narrow, unless the bands are inverted, so it needn't be nearer the real one than the gap without."], "caution": "Some of these results are doubtful; see the notes after them.", "structure": {"cell": {"a": 4.951, "b": 7.755, "c": 12.642}, "sites": [["Bi", "4a", 0.0901, 0.1191, 0.1307], ["Cu", "4a", 0.0226, 0.119, 0.4389], ["Pt", "4a", 0.0049, 0.6324, 0.7496], ["S", "4a", 0.2342, 0.6357, 0.9127], ["S", "4a", 0.2392, 0.1266, 0.9109], ["S", "4a", 0.2379, 0.3809, 0.704]], "relaxed_in": "r²SCAN", "starting_structure": "a calculated one from the Materials Project", "slab": {"atoms": 72, "thickness_A": 14.9, "surface_cell": {"a": 7.76, "b": 12.64, "gamma": 90.0}}}, "values": {"surface_energy_J_per_m2": null, "ionisation_energy_eV": null, "electron_affinity_eV": null}, "ground_state": {"method": "r²SCAN", "program": "dft", "energy_above_hull_meV_per_atom": 0, "magnetic_order": "none"}, "notes_on_the_results": {"notes": ["More than 3.5 Å below the face, neighbouring atoms move 0.7 Å against each other as the slab relaxes, so it may no longer be a piece of this crystal. So its figures are unreliable, and none is given as a value.", "The cut breaks 4.1 Bi–S (2.70 to 2.88 Å), 4.1 Cu–S (2.28 to 2.29 Å) and 2.0 Pt–S (2.34 Å) bonds per nm², besides 6.1 Bi–Pt (3.16 to 3.21 Å) contacts, for the two new faces together."], "on_the_method": {"known_error": "None applies, since it gives no value."}}, "run_times": {"this_property": ["The learned potential PET-OMat, first guess at the structure, which DFT may not use (24 atoms): 7 s on 4 vCPUs (Intel Xeon).", "The learned potential PET-OMat, screening and relaxations of candidate slabs, 3 runs (at most 128 atoms): from 51 s (1 face) to 6.6 min (15 faces) on 16 vCPUs (AMD EPYC), summing to 9.1 min.", "r²SCAN relaxation in a fixed cell (24 atoms, 15 k-points, cell with vacuum, 5 steps): 37 s on 4 vCPUs (AMD EPYC).", "r²SCAN relaxation in a fixed cell, 8 runs (cell with vacuum): from 30 s (48 atoms, 10 k-points, 6 steps) to 3.3 min (120 atoms, 6 k-points, 6 steps) on 16 vCPUs, summing to 10 min.", "r²SCAN single point, 3 runs (24 atoms): from 17 s (12 k-points, cell with vacuum) to 77 s (24 k-points, cell with vacuum) on 4 vCPUs, summing to 2.2 min.", "r²SCAN single point, 13 runs: from 13 s (24 atoms, 90 k-points) to 1.9 min (72 atoms, 12 k-points, cell with vacuum) on 16 vCPUs, summing to 11 min.", "r²SCAN single point with band energies, 4 runs (cell with vacuum): from 50 s (48 atoms, 24 k-points, bands at 22 k-points) to 5.5 min (120 atoms, 12 k-points, bands at 14 k-points) on 16 vCPUs, summing to 10 min.", "r²SCAN single point with band energies, 2 runs (24 atoms, bands at 1 k-point): 28 s (54 k-points) and 29 s (48 k-points) on 4 vCPUs (AMD EPYC).", "HSE06 single point with band energies (24 atoms, 54 k-points, bands at 7 k-points): 84 s on 32 vCPUs (AMD EPYC).", "HSE06 single point, 4 runs (cell with vacuum): from 48 s (24 atoms, 12 k-points) to 9.3 min (72 atoms, 6 k-points) on 16 vCPUs (AMD EPYC), summing to 15 min.", "Together these used 16 vCPU-hours.", "These runs were for 5 cuts of its faces together."]}}